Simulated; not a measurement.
{"formula": "PdCrO2", "space_group": "R-3m", "property": "relaxed structure and ground state", "method": {"name": "rVV10", "program": "VASP 6.6.1", "in_general": "The crystal is relaxed with density functional theory in VASP, a plane-wave PAW code, using rVV10, a nonlocal van der Waals functional, with spin. DFT starts from a learned potential's guess (PET-MAD or PET-OMat) where that lies near the starting structure, and from the starting structure too where the guess goes far. A few collinear magnetic orders are tried wherever a moment survives, and the relaxation keeps the starting symmetry unless such an order lowers it. All this is at 0 K, for perfectly ordered crystals, without zero-point energy, spin–orbit coupling or a Hubbard U. VASP gives the energies, forces and stresses, and our own optimiser moves the atoms and the cell, with the stress corrected for the finite cutoff.", "caveats": ["This functional's exchange is a GGA's, which makes a magnetic insulator's gap far too narrow, or closes it. In our test rev-vdW-DF2 gave NiCl₂ 1.0 eV, where HSE06 gave 4.2.", "The ground state's runs didn't search the filling of the open d or f shell, so a state of lower energy, perhaps with a gap, may have been missed."]}, "notes": ["This functional's exchange is a GGA's, which makes a magnetic insulator's gap far too narrow, or closes it. In our test rev-vdW-DF2 gave NiCl₂ 1.0 eV, where HSE06 gave 4.2."], "values": {"volume_Å3_per_atom": 11.55, "density_g_per_cm3": 6.85, "formation_energy_eV_per_atom": -1.545, "band_gap_eV": 0.0, "magnetic_order": "antiferromagnetic", "net_spin_moment_μB_per_formula_unit": 0.0, "largest_atomic_spin_moment_μB": 2.21}, "structure": {"cell": {"a": 2.943, "c": 18.47}, "sites": [["Pd", "3a", 0, 0, 0], ["Cr", "3b", 0, 0, 0.5], ["O", "6c", 0, 0, 0.1108]], "relaxed_in": "rVV10", "starting_structure": "a calculated one from the Materials Project", "before_relaxation": {"space_group": "R-3m", "cell": {"a": 2.944, "c": 18.058}, "sites": [["Pd", "3a", 0, 0, 0], ["Cr", "3b", 0, 0, 0.5], ["O", "6c", 0, 0, 0.1113]]}}, "notes_on_the_results": {"notes": ["Relaxed PdCrO₂: space group R-3m, 4 atoms in the primitive cell, 11.55 Å³ per atom, 6.85 g/cm³", "Neighbours: Pd has 2 O at 2.05 Å (180° apart) and 6 Pd at 2.94 Å. Cr has 6 O at 1.99 Å [CrO₆ octahedron, angles 85 to 95°]. O has 3 Cr at 1.99 Å and 1 Pd at 2.05 Å. The shortest Cr–Cr distance is 2.94 Å and Pd–Cr 3.52 Å.", "Formation energy: −1.545 eV per atom, from fcc Pd (space group Fm-3m, ferromagnetic in rVV10, unlike the real metal), antiferromagnetic bcc Cr (space group Im-3m) and O₂ molecules.", "Magnetism: antiferromagnetic, with no net moment. Spins are opposed in 2/3 of the Cr–Cr pairs at 2.94 Å. The moments within atomic spheres, whose radii are about 0.4 of each atom's shortest bond and so grow with it, are Cr ±2.21 μB.", "This is the lowest state found from 11 collinear starts. On the structure relaxed from parallel spins, rougher runs with fewer k-points give the states these energies in meV per Cr, by the share of Cr–Cr pairs that are opposed: this order (2/3 at 2.98 Å, 1/3 at 5.17 Å and 2/3 at 6.33 Å), −53; 2/3 at 2.98 Å, 2/3 at 5.17 Å and 1/3 at 6.33 Å, −51; 2/3 at 2.98 Å, 2/3 at 5.17 Å and 2/3 at 6.33 Å, −45; 2/3 at 2.98 Å, 1/3 at 5.17 Å and 1/3 at 6.33 Å, −39; parallel, 0. With each relaxed and with the full k-points, this state lies 74 meV per Cr below parallel spins. The list leaves out further states, from −29 up.", "This order strains the crystal by up to 0.6% and shifts atoms by up to 0.04 Å, which is averaged out in the structure above.", "Band gap (rVV10): none, as the valence and conduction bands overlap, by at least 0.69 eV. The density of states at the Fermi level, averaged over about 0.1 eV, is 0.16 per eV per atom."]}, "run_times": {"this_calculation": ["VASP, rVV10 single point, 12 runs (light settings): from 20 s (4 atoms, 338 k-points) to 95 s (8 atoms, 196 k-points, spin-polarised) on 16 vCPUs, summing to 9.8 min.", "VASP, rVV10 single point, 8 runs (16 atoms, spin-polarised): from 2.0 min (128 k-points, light settings) to 30 min (784 k-points) on 32 vCPUs, summing to 75 min.", "The learned potential PET-OMat, finite-difference Hessian to precondition DFT's relaxation, 6 runs: from 8 s (4 atoms) to 14 s (16 atoms) on 4 vCPUs (Intel Xeon), summing to 64 s.", "VASP, rVV10 relaxation, 2 runs (4 atoms, spin-polarised): 2.6 min (400 k-points, 4 steps) and 5.8 min (2,700 k-points, 3 steps) on 16 vCPUs.", "VASP, rVV10 relaxation, 4 runs (16 atoms, spin-polarised): from 7.7 min (100 k-points, 4 steps) to 70 min (784 k-points, 4 steps) on 32 vCPUs, summing to 2.5 h.", "VASP, rVV10 single point with band energies (16 atoms, 784 k-points, bands at 863 k-points, spin-polarised): 64 min on 32 vCPUs (AMD EPYC).", "Together these used 160 vCPU-hours."]}}